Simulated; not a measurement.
{"series": "Mo(C6H6)* → Mo(cyclo[CCHCHCHCHCH])* + H* (C6H6 is benzene, C6H6), on the clean faces of conductors", "what_changes": "the face", "about": "These values are gathered from the members' own records, and the series may have further members that aren't given here. A pair of members is compared in the methods that have both. The methods disagree on it if two put it in opposite orders, each by more than any stated margin, and it's otherwise too close to tell if one is within that margin. Signs are counted likewise. A percentage is null where the mean size is within the margin. Agreement between methods doesn't show that they're right.", "quantities": [{"quantity": "the reaction's energy, in eV", "methods_and_checks": ["Plane-wave PAW DFT. rev-vdW-DF2 made the structures and vibrations, from starts that learned potentials proposed, and r²SCAN+rVV10, optB88-vdW and RPBE are single points on those structures. optB88-vdW is close kin to rev-vdW-DF2, so their agreement shows little, and RPBE has no dispersion, so it binds large fragments too weakly. A star marks what is adsorbed. Each fragment is alone in its cell on a clean face, where a film that grows is crowded and rough. Energies are electronic, with no zero-point energy unless they say so. Against 9 binding energies of H, O and small molecules on Ru, Rh and Ir, derived from measurements, the mean absolute error was 0.33 eV (29% of the mean size) in rev-vdW-DF2, 0.49 (43%) in r²SCAN+rVV10, 0.33 (29%) in optB88-vdW and 0.29 (25%) in RPBE. In rev-vdW-DF2, all of them were too strong. RPBE's error is mostly that of NH₃ and two alkanes, which it binds too weakly or not at all. In rev-vdW-DF2, 7 differences between them of over 0.2 eV (0.61 on average) were 25% off, and 100% had the right sign. So rev-vdW-DF2 missed our pass mark (0.2 eV and 25%, with differences under 50% off and 85% right in sign). Trends between faces are barely tested. No measured case had a halogen, a precursor or a large ligand, or was on Mo or a compound. In all 26 whole reactions that were checked against tabulated enthalpies (of metal halides, carbonyls and RuO₄), all four methods put the way from the gaseous precursor to the film too far uphill, by a mean 1.6 to 1.9 eV a molecule (47% to 57% of the mean size). Their spread doesn't show this error, and how it's shared among the steps is unknown."], "members": [{"member": "Mo(110)", "note": "Mo(C6H6)* has a ring that lies on the slab, and holds its Mo by only one carbon, so it's well on the way to splitting. Mo(cyclo[CCHCHCHCHCH])* has a ring that lies on the slab, and holds its Mo by only one carbon, so it's well on the way to splitting.", "rev-vdW-DF2": -0.38, "r²SCAN+rVV10": -0.45, "optB88-vdW": -0.37, "RPBE": -0.36}, {"member": "Mo(111)", "rev-vdW-DF2": -0.16, "r²SCAN+rVV10": -0.26, "optB88-vdW": -0.06, "RPBE": 0.25}, {"member": "Mo(321)", "note": "Mo(C6H6)* has a ring that lies on the slab, and holds its Mo by only one carbon, so it's well on the way to splitting. Mo(cyclo[CCHCHCHCHCH])* has a ring that lies on the slab, and holds its Mo by only one carbon, so it's well on the way to splitting.", "rev-vdW-DF2": -0.37, "r²SCAN+rVV10": -0.45, "optB88-vdW": -0.38, "RPBE": -0.37}, {"member": "Mo₃Si(110)", "rev-vdW-DF2": 0.54, "r²SCAN+rVV10": 0.52, "optB88-vdW": 0.63, "RPBE": 0.8}, {"member": "Mo₅Si₃(110)", "rev-vdW-DF2": 0.69, "r²SCAN+rVV10": 0.72, "optB88-vdW": 0.75, "RPBE": 0.97}, {"member": "hexagonal MoSi₂(10-11)", "rev-vdW-DF2": 0.3, "r²SCAN+rVV10": 0.16, "optB88-vdW": 0.37, "RPBE": 0.45}, {"member": "tetragonal MoSi₂(110)", "rev-vdW-DF2": 0.5, "r²SCAN+rVV10": 0.57, "optB88-vdW": 0.53, "RPBE": 0.75}, {"member": "tetragonal MoSi₂(112)", "rev-vdW-DF2": -0.16, "r²SCAN+rVV10": -0.24, "optB88-vdW": -0.17, "RPBE": -0.12}, {"member": "β-Mo₂N(001)", "rev-vdW-DF2": 0.04, "r²SCAN+rVV10": 0.06, "optB88-vdW": 0.15, "RPBE": 0.32}], "agreement": {"margin": 0.05, "all methods but RPBE": {"on_each_member's_sign": {"agree": 8, "disagree": 0, "too_close_to_tell": 1}, "on_each_pair's_order": {"agree": 33, "disagree": 0, "too_close_to_tell": 3}}, "all methods": {"on_each_member's_sign": {"agree": 7, "disagree": 1, "too_close_to_tell": 1}, "on_each_pair's_order": {"agree": 33, "disagree": 0, "too_close_to_tell": 3}}, "r²SCAN+rVV10 against rev-vdW-DF2": {"on_each_member's_sign": {"agree": 8, "disagree": 0, "too_close_to_tell": 1}, "on_each_pair's_order": {"agree": 33, "disagree": 0, "too_close_to_tell": 3}, "mean_difference": -0.0411, "mean_absolute_difference_as_percent_of_the_mean_size": 19.4, "mean_absolute_difference_in_changes_between_members_as_percent_of_their_mean_size": 17.0}, "optB88-vdW against rev-vdW-DF2": {"on_each_member's_sign": {"agree": 8, "disagree": 0, "too_close_to_tell": 1}, "on_each_pair's_order": {"agree": 33, "disagree": 0, "too_close_to_tell": 3}, "mean_difference": 0.05, "mean_absolute_difference_as_percent_of_the_mean_size": 15.6, "mean_absolute_difference_in_changes_between_members_as_percent_of_their_mean_size": 11.5}, "RPBE against rev-vdW-DF2": {"on_each_member's_sign": {"agree": 7, "disagree": 1, "too_close_to_tell": 1}, "on_each_pair's_order": {"agree": 33, "disagree": 0, "too_close_to_tell": 3}, "mean_difference": 0.188, "mean_absolute_difference_as_percent_of_the_mean_size": 53.8, "mean_absolute_difference_in_changes_between_members_as_percent_of_their_mean_size": 34.2}}}, {"quantity": "the barrier, as the rise from the reactants to the highest of them, the top and the products, in eV", "methods_and_checks": ["Plane-wave PAW DFT. rev-vdW-DF2 made the structures and vibrations, from starts that learned potentials proposed, and r²SCAN+rVV10, optB88-vdW and RPBE are single points on those structures. optB88-vdW is close kin to rev-vdW-DF2, so their agreement shows little, and RPBE has no dispersion, so it binds large fragments too weakly. A star marks what is adsorbed. Each fragment is alone in its cell on a clean face, where a film that grows is crowded and rough. Energies are electronic, with no zero-point energy unless they say so. Against 15 barriers of small molecules on Ru, Rh, Ir and NiAl, derived from measurements (three are those of functionals that match molecular beams, one of them RPBE), the mean absolute error was 0.41 eV (46% of the mean size) in rev-vdW-DF2, 0.50 (55%) in r²SCAN+rVV10, 0.35 (39%) in optB88-vdW and 0.16 (18%) in RPBE. On average rev-vdW-DF2 put the 7 from the gas 0.56 eV (77%) too low, the 5 splittings on the surface 0.29 eV (31%) too low and the 3 recombinations 0.28 eV (22%) too high. In rev-vdW-DF2, 29 differences between them of over 0.2 eV (0.87 on average) were 58% off, and 86% had the right sign. So rev-vdW-DF2 missed our pass mark (0.2 eV and 25%, with differences under 50% off and 85% right in sign). RPBE met it. Trends between faces are barely tested. No measured case had a halogen, a precursor or a large ligand, or was on Mo or a silicide. In all 26 whole reactions that were checked against tabulated enthalpies (of metal halides, carbonyls and RuO₄), all four methods put the way from the gaseous precursor to the film too far uphill, by a mean 1.6 to 1.9 eV a molecule (47% to 57% of the mean size). Their spread doesn't show this error, and how it's shared among the steps is unknown."], "members": [{"member": "Mo(110)", "note": "Mo(C6H6)* has a ring that lies on the slab, and holds its Mo by only one carbon, so it's well on the way to splitting. Mo(cyclo[CCHCHCHCHCH])* has a ring that lies on the slab, and holds its Mo by only one carbon, so it's well on the way to splitting.", "rev-vdW-DF2": 0.9, "r²SCAN+rVV10": 0.96, "optB88-vdW": 0.92, "RPBE": 0.93}, {"member": "Mo(111)", "rev-vdW-DF2": 0.82, "r²SCAN+rVV10": 0.86, "optB88-vdW": 0.94, "RPBE": 1.28}, {"member": "Mo(321)", "note": "Mo(C6H6)* has a ring that lies on the slab, and holds its Mo by only one carbon, so it's well on the way to splitting. Mo(cyclo[CCHCHCHCHCH])* has a ring that lies on the slab, and holds its Mo by only one carbon, so it's well on the way to splitting. ", "rev-vdW-DF2": 0.76, "r²SCAN+rVV10": 0.82, "optB88-vdW": 0.76, "RPBE": 0.81}, {"member": "Mo₃Si(110)", "rev-vdW-DF2": 1.67, "r²SCAN+rVV10": 1.75, "optB88-vdW": 1.75, "RPBE": 1.85}, {"member": "Mo₅Si₃(110)", "rev-vdW-DF2": 1.62, "r²SCAN+rVV10": 1.72, "optB88-vdW": 1.73, "RPBE": 1.81}, {"member": "hexagonal MoSi₂(10-11)", "rev-vdW-DF2": 2.02, "r²SCAN+rVV10": 2.13, "optB88-vdW": 2.06, "RPBE": 2.15}, {"member": "tetragonal MoSi₂(110)", "rev-vdW-DF2": 1.02, "r²SCAN+rVV10": 1.11, "optB88-vdW": 1.13, "RPBE": 1.29}, {"member": "tetragonal MoSi₂(112)", "rev-vdW-DF2": 1.92, "r²SCAN+rVV10": 2.02, "optB88-vdW": 1.93, "RPBE": 1.96}, {"member": "β-Mo₂N(001)", "rev-vdW-DF2": 0.73, "r²SCAN+rVV10": 0.78, "optB88-vdW": 0.82, "RPBE": 0.98}], "agreement": {"margin": 0.05, "all methods but RPBE": {"on_each_member's_sign": {"agree": 9, "disagree": 0}, "on_each_pair's_order": {"agree": 32, "disagree": 0, "too_close_to_tell": 4}}, "all methods": {"on_each_member's_sign": {"agree": 9, "disagree": 0}, "on_each_pair's_order": {"agree": 30, "disagree": 1, "too_close_to_tell": 5}}, "r²SCAN+rVV10 against rev-vdW-DF2": {"on_each_member's_sign": {"agree": 9, "disagree": 0}, "on_each_pair's_order": {"agree": 33, "disagree": 0, "too_close_to_tell": 3}, "mean_difference": 0.0767, "mean_absolute_difference_as_percent_of_the_mean_size": 6.0, "mean_absolute_difference_in_changes_between_members_as_percent_of_their_mean_size": 4.9}, "optB88-vdW against rev-vdW-DF2": {"on_each_member's_sign": {"agree": 9, "disagree": 0}, "on_each_pair's_order": {"agree": 33, "disagree": 0, "too_close_to_tell": 3}, "mean_difference": 0.0644, "mean_absolute_difference_as_percent_of_the_mean_size": 5.1, "mean_absolute_difference_in_changes_between_members_as_percent_of_their_mean_size": 9.1}, "RPBE against rev-vdW-DF2": {"on_each_member's_sign": {"agree": 9, "disagree": 0}, "on_each_pair's_order": {"agree": 31, "disagree": 1, "too_close_to_tell": 4}, "mean_difference": 0.178, "mean_absolute_difference_as_percent_of_the_mean_size": 14.0, "mean_absolute_difference_in_changes_between_members_as_percent_of_their_mean_size": 25.9}}}]}